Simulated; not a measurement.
{"formula": "Ge2TeSe", "space_group": "Pm", "property": "plasma frequency and Fermi velocity", "method": {"name": "r²SCAN+rVV10", "program": "The DFT code and BoltzTraP2 26.3.1", "known_error": "In our tests on 28 metals, its plasma frequencies missed the measured ones by 13% in the median and were mostly too high, most of all in the magnets Fe and FeSn, at 1.7 and 2.6 times the measured."}, "caution": "Some of these results are doubtful; see the notes after them.", "structure": {"cell": {"a": 4.276, "b": 4.045, "c": 5.91, "beta": 94.32}, "sites": [["Ge", "1a", 0, 0, 0], ["Ge", "1b", 0.4645, 0.5, 0.4688], ["Te", "1a", 0.9223, 0, 0.5162], ["Se", "1b", 0.3965, 0.5, 0.03]], "relaxed_in": "r²SCAN+rVV10", "starting_structure": "an ordered model of a disordered alloy, made by putting other elements into a structure from the Materials Project or the Crystallography Open Database and relaxing it with the learned potential PET-OMat"}, "values": {"plasma_frequency_eV": null, "rms_fermi_velocity_1e5_m_per_s": null, "resistivity_times_mean_free_path_1e-16_ohm_m2": null}, "ground_state": {"method": "r²SCAN+rVV10", "program": "dft", "energy_above_hull_meV_per_atom": 58, "magnetic_order": "none"}, "notes_on_the_results": {"notes": ["The sums over the Fermi surface are at 300 K, without spin–orbit coupling. The plasma frequency is Drude's, unscreened. All electrons are taken to have one mean free path λ, which isn't calculated. Correlations that make electrons heavier are left out. The figures below failed a check, so they are only a guide, and aren't given as values.", "The plasma frequency is 0.15 eV at 42° from a, 0.14 along b and 0.12 at 42° from the normal to the ab plane, with a root mean square of 0.14. The root-mean-square velocity is 3.49 × 10⁵ m/s.", "The resistivity times λ is 8100 × 10⁻¹⁶ Ω m² at 37° from a, 10000 along b and 11000 at 37° from the normal to the ab plane, with a harmonic mean of 9600. A product of over 999 isn't given as a value, since it is only rough, and the k-mesh's noise can make it far too low.", "With under 0.02 states per eV and atom at the Fermi level the sums are unsure, since the k-meshes may miss or misjudge such small pockets of carriers. The valence and conduction bands overlap by next to nothing, if at all, so the number of carriers depends strongly on the temperature.", "These figures aren't settled: between the two densest k-meshes that were used, the lowest, the middle and the highest plasma frequency differ by 0.01, 0.01 and 0.01 eV, and their root mean square by 7%.", "A plasma frequency under 0.2 eV may be mostly the k-mesh's noise.", "A check of the slopes at some points suggests that the interpolation makes the plasma frequency about 3% too low.", "The remaining notes are on the crystal's structure and ground state.", "The ground state's bands, in r²SCAN+rVV10, touch or overlap only slightly, and that functional can close a real gap."]}, "run_times": {"this_property": ["r²SCAN+rVV10 single point with band energies (4 atoms, 216 k-points, bands at 210 k-points): 17 s on 4 vCPUs (AMD EPYC).", "r²SCAN+rVV10 single point with band energies, 12 runs (4 atoms, 216 k-points): from 6 s (bands at 320 k-points) to 29 s (bands at 2,856 k-points) on 16 vCPUs (AMD EPYC), summing to 3.4 min.", "BoltzTraP2, band interpolation and Boltzmann transport, 3 runs (4 atoms, 3 bands): from 2 s (210 irreducible k-points) to 10 s (1,505 irreducible k-points) on 4 vCPUs (AMD EPYC), summing to 15 s.", "BoltzTraP2, band interpolation and Boltzmann transport, 2 runs (4 atoms, 3 bands): 62 s (4,072 irreducible k-points) and 6.8 min (11,424 irreducible k-points) on 32 vCPUs (AMD EPYC).", "Together these used 5.1 vCPU-hours."]}}